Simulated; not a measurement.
{"formula": "LaCoAg", "space_group": "C2/m", "property": "Bader charges", "method": {"name": "r²SCAN, with Bader's analysis of the density", "program": "our DFT code", "known_error": "In our tests on over 100 crystals, our DFT code's and VASP's mean charges of an element differed by 0.01 e in the median, and by about 0.3 e at most, in perchlorates, where our DFT code's match a calculation with all the electrons."}, "notes": ["A Bader charge is not an oxidation state: in a salt it's usually smaller, and in an alloy it also counts how the atoms share the space.", "Our own script averages the atoms' charges, and gives any maximum of the density on a bond between two like atoms of a non-metal or metalloid to those atoms.", "Electrons between the atoms, as in an electride, count as an atom's unless the density has a maximum there.", "The remaining notes are on the crystal's structure and ground state.", "r²SCAN puts the magnetic metals Cr, Fe and Co too low in energy beside many of their compounds, so one that has been made can seem unstable, most of all where that element is among its competing phases.", "r²SCAN can give a metal moments that are too large, or that the real one lacks, and can choose the wrong order."], "values": {"mean_charges_e": {"La": 1.33, "Co": -0.56, "Ag": -0.77}, "mean_basin_volumes_Å3": {"La": 23.6, "Co": 17.0, "Ag": 24.6}}, "structure": {"cell": {"a": 12.97, "b": 4.138, "c": 4.983, "beta": 102.61}, "sites": [["La", "4i", 0.1232, 0, 0.3218], ["Co", "4i", 0.2277, 0, 0.9155], ["Ag", "4i", 0.4216, 0, 0.219]], "relaxed_in": "r²SCAN", "starting_structure": "a calculated one from the Alexandria database"}, "ground_state": {"method": "r²SCAN", "program": "our DFT code", "energy_above_hull_meV_per_atom": 134, "magnetic_order": "antiferromagnetic"}, "run_times": {"this_property": ["Our DFT code, r²SCAN single point with Bader charges (12 atoms, 384 k-points, spin-polarised): 90 s on 16 vCPUs (Intel Xeon)."]}}